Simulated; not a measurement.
{"formula": "Na3PbF7", "space_group": "Cm", "property": "orbital make-up of the electronic states", "method": {"name": "r²SCAN, with Löwdin's projections of the states", "program": "our DFT code", "known_error": "In our tests on 61 crystals, our DFT code and VASP agreed within 0.05 eV on a centre and 1 point on a share nine times in ten, but another choice of orbitals often changes a share by 10 to 60% of itself, and typically moves a centre by 0.1 eV, or by 0.3 for an early metal's d and 0.7 for a metal's p."}, "notes": ["Our DFT code projects the states on free atoms' orbitals, made orthogonal by Löwdin's method, and our own script averages over energy, so counts and shares are approximate.", "A shell's centre is the mean energy of the middle 80% of its filled states, over all its element's atoms, and its marks are the means around their 10% and 90% points. Its count includes its share of the bonds, so a formally empty shell has one too.", "What a shell has below the lowest energy that is counted, as in the 2s bands of N, O and F, is left out, so its count can be short.", "Energies are from the valence-band top, and states are counted down to −12 eV, or −17 for Pb 6s. A shell may have gaps between its marks, so its centre is a mean and needn't be a level. Weight in a distant band can pull a mark far out, and the centre too.", "The shares of the highest filled and the lowest empty state are means over any states that are degenerate with them. Those within 0.3 eV can differ, since a flatter band nearby can outweigh that state.", "The rest of the states lies in shells that aren't named, such as most elements' outer s, or in no orbital, as between the atoms. Most metals' empty p shells aren't projected on, so their neighbours' counts and shares take in part of that weight.", "These states are calculated without spin–orbit coupling, which would split Pb 6p.", "The remaining notes are on the crystal's structure and ground state.", "The gap of a halide in r²SCAN is typically 25 to 35% too narrow, by our tests."], "structure": {"cell": {"a": 7.723, "b": 7.667, "c": 6.331, "beta": 124.54}, "sites": [["Na", "2a", 0, 0, 0], ["Na", "4b", 0.016, 0.2702, 0.5504], ["Pb", "2a", 0.4622, 0, 0.0109], ["F", "2a", 0.1238, 0, 0.7481], ["F", "2a", 0.3557, 0, 0.2597], ["F", "2a", 0.6621, 0, 0.8785], ["F", "4b", 0.1596, 0.3119, 0.2881], ["F", "4b", 0.3783, 0.2347, 0.7957]], "relaxed_in": "r²SCAN", "starting_structure": "a calculated one from the Alexandria database"}, "values": {"filled_shells": {"Pb 6s": {"electrons_per_atom": 0.8, "centre_eV": -5.9, "lower_mark_eV": -6.0, "upper_mark_eV": -5.8}, "Pb 6p": {"electrons_per_atom": 0.7, "centre_eV": -2.79, "lower_mark_eV": -3.0, "upper_mark_eV": -2.1}, "F 2p": {"electrons_per_atom": 5.6, "centre_eV": -1.25, "lower_mark_eV": -2.8, "upper_mark_eV": -0.3}}, "shares_within_0.3_eV_of_the_valence_band_top_percent": {"F 2p": 99, "the rest": 1}, "shares_within_0.3_eV_of_the_conduction_band_bottom_percent": {"Pb 6s": 38, "F 2p": 37, "the rest": 25}, "shares_of_the_highest_filled_state_percent": {"F 2p": 100}, "shares_of_the_lowest_empty_state_percent": {"Pb 6s": 36, "F 2p": 34, "the rest": 31}}, "ground_state": {"method": "r²SCAN", "program": "our DFT code", "energy_above_hull_meV_per_atom": 3, "magnetic_order": "none"}, "run_times": {"this_property": ["Our DFT code, r²SCAN single point with density of states (11 atoms, 5×5×5 k-mesh, 1,584-point k-mesh for the density of states): 55 s on 16 vCPUs (Intel Xeon)."]}}